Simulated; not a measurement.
{"formula": "Tl2InNpI6", "space_group": "R3", "property": "orbital make-up of the electronic states", "method": {"name": "r²SCAN+U (U = 1 eV on Np), with Löwdin's projections of the states", "program": "dft", "known_error": "We haven't tested it with a U on an f shell, and without a U another choice of orbitals often changes a share by 10 to 60% of itself, and typically moves a centre by 0.1 eV, or by 0.3 for an early metal's d and 0.7 for a metal's p."}, "notes": ["The DFT code projects the states on free atoms' orbitals, made orthogonal by Löwdin's method, and our own script averages over energy, so counts and shares are approximate.", "A shell's centre is the mean energy of the middle 80% of its filled states, over all its element's atoms, and its marks are the means around their 10% and 90% points. Its count includes its share of the bonds, so a formally empty shell has one too.", "Energies are from the valence-band top, and states are counted down to −12 eV, or −17 for Tl 6s, Tl 6p, In 5s, In 5p, Np 6d and I 5p. A shell may have gaps between its marks, so its centre is a mean and needn't be a level. Weight in a distant band can pull a mark far out, and the centre too.", "The U lowers the filled states of the shell that it acts on and raises the empty ones, so these figures depend on its size.", "In reality the 5f states of Np are much changed by spin–orbit coupling and by correlation, which are left out, so their figures are only a rough guide.", "The shares of the highest filled and the lowest empty state are means over any states that are degenerate with them. Those within 0.3 eV can differ, since a flatter band nearby can outweigh that state.", "The rest of the states lies in shells that aren't named, such as most elements' outer s, or in no orbital, as between the atoms. Most metals' empty p shells aren't projected on, so their neighbours' counts and shares take in part of that weight.", "The d shell of Np is wide enough to take in part of the neighbours' states, so its weight in the filled states can be too high.", "These states are calculated without spin–orbit coupling, which would split I 5p, In 5p and Tl 6p.", "The remaining notes are on the crystal's structure and ground state.", "The ground state's moments on neptunium are the spins alone, without the orbital moments that spin–orbit coupling brings. The real moments on neptunium, and their order, may be quite different, or they may vanish.", "r²SCAN+U can choose the wrong magnetic order, or give one to a crystal that really has none."], "caution": "The crystal's structure or ground state is in some doubt; see the notes after the results.", "values": {"filled_shells": {"Tl 6s": {"electrons_per_atom": 2.0, "centre_eV": -4.59, "lower_mark_eV": -5.4, "upper_mark_eV": -1.2}, "Tl 6p": {"electrons_per_atom": 0.9, "centre_eV": null, "lower_mark_eV": null, "upper_mark_eV": -1.6}, "In 5s": {"electrons_per_atom": 1.9, "centre_eV": -2.94, "lower_mark_eV": -4.5, "upper_mark_eV": -0.4}, "In 5p": {"electrons_per_atom": 0.9, "centre_eV": null, "lower_mark_eV": null, "upper_mark_eV": -1.6}, "Np 6d": {"electrons_per_atom": 1.8, "centre_eV": null, "lower_mark_eV": null, "upper_mark_eV": -1.5}, "Np 5f": {"electrons_per_atom": 4.2, "centre_eV": -0.97, "lower_mark_eV": -1.9, "upper_mark_eV": -0.5}, "I 5p": {"electrons_per_atom": 5.3, "centre_eV": -2.06, "lower_mark_eV": -3.3, "upper_mark_eV": -1.1}}, "shares_within_0.3_eV_of_the_valence_band_top_percent": {"I 5p": 49, "In 5s": 22, "Np 5f": 22, "Tl 6s": 2, "Np 6d": 2, "Tl 6p": 1, "the rest": 2}, "shares_within_0.3_eV_of_the_conduction_band_bottom_percent": {"Np 5f": 94, "I 5p": 2, "In 5p": 1, "Tl 6p": 1, "the rest": 1}, "shares_of_the_highest_filled_state_percent": {"I 5p": 53, "In 5s": 25, "Np 5f": 17, "Tl 6s": 2, "Tl 6p": 1, "the rest": 1}, "shares_of_the_lowest_empty_state_percent": {"Np 5f": 94, "In 5p": 2, "I 5p": 1, "Tl 6p": 1, "the rest": 2}, "other_spins_edge_below_the_valence_band_top_eV": 0.24, "other_spins_edge_above_the_conduction_band_bottom_eV": 0.68, "top_and_bottom_have_opposite_spins": false}, "structure": {"cell": {"a": 8.619, "c": 22.488}, "sites": [["Tl", "3a", 0, 0, 0], ["Tl", "3a", 0, 0, 0.4879], ["In", "3a", 0, 0, 0.1954], ["Np", "3a", 0, 0, 0.6875], ["I", "9b", 0.0123, 0.3903, 0.4317], ["I", "9b", 0.053, 0.6797, 0.267]], "relaxed_in": "r²SCAN+U (U = 1 eV on Np)", "starting_structure": "a calculated one from the Alexandria database"}, "ground_state": {"method": "r²SCAN+U", "program": "dft", "energy_above_hull_meV_per_atom": 23, "magnetic_order": "ferromagnetic", "kind_of_order_is_decided_in_this_method": false}, "notes_on_the_results": {"notes": ["Part of Tl 6p lies far down, among the s bands, which pull its lower mark down to −12.3 eV, and can pull its centre too, which comes out at −3.70 eV, so neither is given as a value.", "Part of In 5p lies far down, among the s bands, which pull its lower mark down to −12.3 eV, and can pull its centre too, which comes out at −3.94 eV, so neither is given as a value.", "Part of Np 6d lies far down, among the s bands, which pull its lower mark down to −12.1 eV, and can pull its centre too, which comes out at −3.51 eV, so neither is given as a value.", "The remaining notes are on the crystal's structure and ground state.", "The magnetic order is undecided, since the lowest states are too close to rank with confidence. The spins lie 8.6 Å or more apart and hardly couple, so they would be paramagnetic at all but the lowest temperatures.", "The gap depends on the order: in r²SCAN+U and on the same k-points, another state, with opposed spins and no net moment, has a gap that is 0.11 eV wider.", "The electrons with a U may settle in several states, and this is the lowest that a search found in this cell."]}, "run_times": {"this_property": ["r²SCAN+U single point with density of states (10 atoms, 4×4×4 k-mesh, 8×8×8 k-mesh for the density of states, spin-polarised): 6.5 min on 16 vCPUs (Intel Xeon)."]}}